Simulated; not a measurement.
{"material": "amorphous Zn₆₁Ga₂₂In₁₇ oxide", "family": "amorphous oxide semiconductors", "design": {"base": "Zn", "second": "In", "second_percent": 17, "third": "Ga", "third_percent": 22, "fourth": null, "fourth_percent": 0}, "nominal_atomic_percent": {"Ga": 10.02, "In": 7.74, "O": 54.44, "Zn": 27.79}, "method": "One cell of this glass, which learned potentials quenched from the melt and DFT then relaxed. One cell's values scatter about the glass's. Springs kept the hot anions from pairing. So fast a quench leaves more disorder than a real glass has, and the composition may really crystallise or unmix. VASP then calculated the cells in r²SCAN+rVV10 at one k-point, without spin. A cell counts as relaxed if no force is over 0.15 eV/Å. A learned potential proposes how the ions follow a strain or a field, and directions in which it slides are pinned. That can leave one cell's modulus a fifth too high. The moduli are Voigt's averages, an upper bound. Neighbours are counted within 1.32 times the cation's usual distance to its three nearest anions, and their means are over the cations. The mean bond length averages each kind of bond's median. The formation energy is from the elements' crystals and molecules, whose runs had their own cutoff and k-meshes, with no correction. The electrons' responses are plain r²SCAN's. ε∞ is from our DFT code, by perturbation theory on a 3×3×3 mesh, with the cells as VASP had relaxed them. The ions' part of κ is VASP's, with Born charges from a finite field at one k-point. The spectrum is VASP's, of independent electrons on a 3×3×3 mesh, with the empty bands raised by HSE06's shift. Tauc's line is fitted where α is 30,000 to 200,000 per cm, and no gap is given where it ends well below the cells' lowest transitions. The index is at 633 nm, from our DFT code's ε∞, with that spectrum's dispersion.", "check_against_measurements": {"summary": "Against measurements on dense films and bulk glasses of oxides and oxynitrides, this method's mean error, and its root-mean-square error in a change, were: density 1% low and 5% (45 cases); Young's modulus 18% low and 21% (29 cases); index 1% high and 3% (34 cases); dielectric constant κ 3% low and 37% (76 cases); Tauc gap 13% low and 23% (31 cases, and 1 with no value). Over amorphous materials of all sorts, they were 1% high and 2% for 50 bond lengths, and 1% high and 13% for 53 coordination numbers. No formation energy or thermal conductivity was compared. Those cases had ε∞ from VASP's finite field at one k-point, so the index and κ with our DFT code's ε∞ haven't been compared with measurements.", "properties": {"density": {"bar": "met", "least_change_taken_as_resolved": "12%"}, "Young's modulus": {"bar": "missed, with an error in a change of 21% (23% among films), against a bar of 11% and 64% for predicting no change", "least_change_taken_as_resolved": "26%"}, "refractive index": {"bar": "missed, with an error in a change of 4.1% among films, against a bar of 3.5% and 19% for predicting no change", "least_change_taken_as_resolved": "7%"}, "dielectric constant κ": {"bar": "missed, with an error in a change of 37% (45% among films), against a bar of 15% and 90% for predicting no change", "least_change_taken_as_resolved": "57%"}, "mean bond length": {"bar": "missed, with an error in a change of 2.7% among films, against a bar of 2% and 22% for predicting no change", "least_change_taken_as_resolved": "4%"}, "mean coordination number": {"bar": "missed, with an error in a change of 13% (15% among films), against a bar of 10% and 69% for predicting no change", "least_change_taken_as_resolved": "17%"}}}, "atoms_in_the_cell": {"Ga": 10, "In": 8, "O": 55, "Zn": 28}, "density_g_per_cm3": 5.681, "youngs_modulus_gpa": 105.017, "mean_coordination": 4.478, "mean_bond_length_angstrom": 2.006, "formation_energy_ev_per_atom": -1.712, "static_dielectric_constant": 11.198, "refractive_index": 2.068, "bulk_modulus_gpa": 104.505, "shear_modulus_gpa": 39.406, "electronic_dielectric_constant": 4.053, "hse06_gap_between_levels_at_gamma_ev": 2.551, "failures": [], "structure_from_the_learned_potential": {"cubic_cell_side_angstrom": 10.839, "positions_angstrom": {"Ga": [[4.394, 1.499, 8.027], [3.609, 10.528, 2.612], [1.884, 8.661, 0.122], [4.835, 5.781, 3.16], [4.024, 6.597, 6.132], [8.263, 8.286, 5.93], [9.636, 2.322, 3.918], [5.776, 8.459, 7.968], [1.506, 1.691, 4.544], [8.91, 1.32, 1.278]], "In": [[2.329, 7.875, 3.395], [0.029, 10.125, 2.373], [10.366, 8.443, 8.498], [8.151, 5.898, 8.694], [1.643, 4.749, 4.135], [9.058, 2.84, 9.407], [7.231, 2.635, 6.199], [0.443, 5.346, 9.639]], "O": [[9.166, 9.923, 5.811], [6.291, 3.885, 4.676], [5.135, 2.073, 9.591], [3.262, 0.089, 7.917], [8.756, 2.909, 2.286], [3.645, 8.283, 10.387], [3.812, 6.942, 2.196], [10.484, 3.88, 0.129], [2.585, 3.062, 0.904], [8.281, 6.955, 4.61], [9.552, 2.802, 5.702], [6.546, 8.827, 6.354], [8.129, 1.579, 7.821], [10.668, 8.737, 0.871], [7.63, 4.724, 6.888], [6.982, 9.051, 3.645], [5.07, 10.666, 1.409], [5.225, 2.052, 6.506], [10.722, 1.014, 0.906], [5.629, 2.814, 1.644], [9.173, 6.315, 2.061], [9.039, 7.356, 7.311], [1.208, 9.52, 9.472], [7.747, 1.56, 4.324], [1.015, 6.266, 2.859], [1.625, 5.692, 7.995], [7.754, 4.454, 10.352], [10.72, 1.513, 8.687], [7.053, 8.349, 0.832], [5.325, 6.676, 4.788], [3.754, 4.343, 3.618], [2.96, 1.262, 3.362], [0.935, 0.749, 6.124], [6.284, 6.849, 8.75], [9.153, 9.837, 9.495], [3.776, 9.338, 4.015], [6.034, 9.836, 9.145], [10.694, 0.737, 3.844], [9.826, 4.475, 8.352], [6.395, 5.573, 2.236], [2.844, 2.699, 8.408], [0.978, 8.592, 6.976], [4.075, 7.962, 7.355], [10.82, 5.554, 5.335], [0.366, 8.67, 3.939], [2.162, 9.601, 1.781], [0.575, 3.073, 3.354], [9.704, 6.9, 9.885], [8.619, 10.612, 2.197], [2.293, 3.194, 5.514], [7.856, 1.417, 10.634], [4.486, 4.966, 10.374], [4.268, 4.947, 6.917], [2.502, 6.599, 5.15], [1.554, 6.72, 0.04]], "Zn": [[4.402, 3.451, 5.386], [10.753, 0.103, 10.015], [2.655, 9.14, 8.015], [6.107, 4.503, 0.585], [3.561, 3.167, 10.167], [8.932, 4.657, 1.146], [2.374, 4.122, 7.256], [9.897, 1.201, 6.858], [0.307, 9.802, 5.525], [5.436, 8.768, 4.738], [5.819, 1.368, 0.336], [8.823, 8.484, 0.128], [6.781, 9.932, 1.975], [0.785, 2.785, 1.324], [5.369, 8.936, 10.783], [3.518, 6.437, 0.348], [0.993, 6.742, 6.472], [8.163, 10.54, 4.246], [10.129, 6.76, 3.897], [7.013, 5.606, 5.254], [1.667, 1.196, 7.917], [6.825, 2.896, 3.129], [9.621, 4.606, 6.432], [0.027, 6.807, 1.279], [4.971, 5.461, 8.611], [7.466, 7.222, 2.582], [3.761, 2.816, 2.36], [7.6, 0.088, 8.976]]}}, "structure_relaxed_by_dft": {"cubic_cell_side_angstrom": 10.814, "positions_angstrom": {"Ga": [[4.383, 1.487, 7.995], [3.605, 10.509, 2.609], [1.86, 8.639, 0.123], [4.84, 5.773, 3.148], [4.024, 6.572, 6.113], [8.252, 8.278, 5.926], [9.607, 2.326, 3.912], [5.76, 8.444, 7.975], [1.496, 1.688, 4.536], [8.89, 1.324, 1.276]], "In": [[2.325, 7.857, 3.384], [0.033, 10.101, 2.368], [10.344, 8.424, 8.487], [8.143, 5.881, 8.677], [1.642, 4.742, 4.114], [9.028, 2.83, 9.368], [7.202, 2.629, 6.185], [0.457, 5.311, 9.615]], "O": [[9.174, 9.926, 5.843], [6.281, 3.885, 4.664], [5.143, 2.098, 9.546], [3.255, 0.069, 7.913], [8.728, 2.922, 2.278], [3.621, 8.279, 10.328], [3.826, 6.955, 2.181], [10.451, 3.863, 0.125], [2.571, 3.067, 0.891], [8.272, 6.947, 4.601], [9.522, 2.784, 5.702], [6.539, 8.827, 6.363], [8.083, 1.58, 7.802], [10.637, 8.714, 0.872], [7.602, 4.712, 6.891], [6.977, 9.044, 3.665], [5.062, 10.633, 1.395], [5.206, 2.013, 6.451], [10.709, 1.007, 0.919], [5.611, 2.8, 1.625], [9.144, 6.305, 2.06], [9.029, 7.331, 7.298], [1.188, 9.515, 9.451], [7.721, 1.561, 4.309], [1.027, 6.249, 2.824], [1.638, 5.685, 7.982], [7.734, 4.436, 10.313], [10.669, 1.506, 8.661], [7.017, 8.326, 0.85], [5.332, 6.677, 4.774], [3.741, 4.34, 3.594], [2.953, 1.269, 3.353], [0.945, 0.738, 6.114], [6.287, 6.833, 8.749], [9.116, 9.802, 9.473], [3.757, 9.323, 4.022], [5.998, 9.835, 9.145], [10.663, 0.734, 3.834], [9.817, 4.465, 8.329], [6.402, 5.544, 2.222], [2.827, 2.684, 8.379], [0.987, 8.557, 6.975], [4.071, 7.926, 7.35], [10.797, 5.534, 5.305], [0.364, 8.647, 3.934], [2.155, 9.581, 1.781], [0.565, 3.077, 3.346], [9.692, 6.877, 9.873], [8.609, 10.586, 2.203], [2.287, 3.19, 5.494], [7.839, 1.411, 10.603], [4.466, 4.961, 10.337], [4.272, 4.915, 6.889], [2.499, 6.578, 5.126], [1.554, 6.696, 0.026]], "Zn": [[4.385, 3.428, 5.354], [10.715, 0.11, 10.001], [2.663, 9.092, 8.045], [6.083, 4.494, 0.563], [3.546, 3.162, 10.128], [8.893, 4.649, 1.145], [2.366, 4.113, 7.225], [9.843, 1.142, 6.833], [0.35, 9.765, 5.526], [5.419, 8.78, 4.755], [5.814, 1.362, 0.31], [8.783, 8.457, 0.135], [6.773, 9.922, 1.99], [0.778, 2.787, 1.329], [5.335, 8.929, 10.784], [3.515, 6.428, 0.338], [0.985, 6.72, 6.453], [8.171, 10.522, 4.257], [10.11, 6.744, 3.87], [7.0, 5.603, 5.258], [1.648, 1.173, 7.911], [6.804, 2.905, 3.107], [9.607, 4.592, 6.411], [0.013, 6.775, 1.249], [4.975, 5.442, 8.577], [7.443, 7.216, 2.597], [3.756, 2.812, 2.342], [7.573, 0.086, 8.948]]}}, "run_times": ["r²SCAN response to a field in our DFT code, 4 runs (101 atoms): 27 to 34 s each on one H100."]}